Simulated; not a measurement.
{"formula": "LaBi2Sb", "space_group": "P4/mmm", "property": "band gap", "method": {"name": "HSE06, without phonons or spin–orbit coupling", "program": "dft", "known_error": "In our tests HSE06 closed several narrow gaps, of up to 0.3 eV, and an optical one of 0.75 eV. A zero can also be false where the real crystal has a lower symmetry."}, "structure": {"cell": {"a": 4.8, "c": 5.196}, "sites": [["La", "1a", 0, 0, 0], ["Bi", "2e", 0, 0.5, 0.5], ["Sb", "1c", 0.5, 0.5, 0]], "relaxed_in": "r²SCAN+rVV10", "starting_structure": "a calculated one from the Alexandria database"}, "values": {"band_gap_eV": 0.0, "band_gap_with_spin_orbit_eV": null}, "ground_state": {"method": "r²SCAN+rVV10", "program": "dft", "energy_above_hull_meV_per_atom": 105, "band_gap_eV": 0.0, "band_gap_with_spin_orbit_eV": 0.0, "magnetic_order": "none"}, "notes_on_the_results": {"notes": ["HSE06 with spin–orbit coupling wasn't run, since so plain a metal would have no gap with it either."]}, "run_times": {"this_property": ["HSE06 single point with band energies (4 atoms, 128 k-points, bands at 5 k-points): 16 s on 16 vCPUs (AMD EPYC)."]}}